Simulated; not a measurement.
{"formula": "SrCaF4", "space_group": "R-3m", "property": "point defect", "of": {"defect": "La on Ca's site"}, "method": {"name": "r²SCAN supercell at one k-point, searched from several starting structures in PBEsol, corrected for its size, and set against HSE06's band edges", "program": "VASP 6.6.1, with our DFT code for the band edges and the permittivity, and pydefect 0.10.1 for the correction"}, "notes": ["Charges from +1 to −1 were calculated, in a supercell of 66 atoms whose images lie 10.5 Å apart. There, at one mean-value k-point, away from Γ, VASP relaxed 13 defect structures with PBEsol, and then, with r²SCAN, the best at each charge that the defect held. A relaxation stops, often at its first step in the second functional, once it is predicted to gain under 4 meV more in the first or 8 meV in the second, and that gain is counted. One that runs out of steps may have up to 50 meV left. The size correction (after Kumagai and Oba) uses a static permittivity of 6.8 to 7.6 by axis.", "Where La has a partly filled d or f shell, its levels are less sure, since r²SCAN misplaces such a shell.", "The remaining notes are on the crystal's structure and ground state.", "The gap of a halide in r²SCAN is typically 25 to 35% too narrow, by our tests."], "caution": "Some of these results are doubtful; see the notes after them.", "structure": {"cell": {"a": 3.979, "c": 19.408}, "sites": [["Sr", "3a", 0, 0, 0], ["Ca", "3b", 0, 0, 0.5], ["F", "6c", 0, 0, 0.1292], ["F", "6c", 0, 0, 0.3794]], "relaxed_in": "r²SCAN", "starting_structure": "a calculated one from the Alexandria database"}, "values": {"host_band_gap_eV": 9.04, "stable_charges": [1, 0], "further_charges_may_be_stable": true, "transition_levels": [{"charges": "+1/0", "above_valence_band_eV": null, "below_conduction_band_eV": null}], "formation_energy_with_fermi_level_at_valence_band_top_eV": {"+1": -7.25, "0": null}, "formation_energy_with_fermi_level_in_mid_gap_eV": -2.73, "growth_for_these_energies": {"favours_the_defect": "most", "chemical_potentials_from_elements_at_0_K_eV": {"La": 0.0, "Ca": -0.71}, "in_equilibrium_with": ["the phases into which the crystal would decompose, in its place", "elemental La", "solid CaF₂ from the Materials Project", "solid LaF₃ from the Materials Project"]}, "unpaired_electrons": {"+1": 0, "0": 1}}, "ground_state": {"method": "r²SCAN", "program": "our DFT code", "energy_above_hull_meV_per_atom": 15, "magnetic_order": "none"}, "notes_on_the_results": {"notes": ["Aligned by the mean electrostatic potential, HSE06's valence-band top lies 1.04 eV below r²SCAN's, and its conduction-band bottom 0.37 eV above r²SCAN's, whose gap is 7.62 eV with the supercell's settings. Unless it is said below, a deep level stays put while those edges move, so its depth changes by that edge's shift.", "It isn't known whether the defect can turn negative.", "At a charge of +1, it has 8 F at 2.41 Å, where Ca had 8 F at 2.34 to 2.41 Å. At a charge of 0 the defect has the localised electron. 99% of its orbital is on one La. The La's 8 bonds to F, of 2.41 Å, lengthen by between 0.11 and 0.16 Å.", "These energies put the crystal 15 meV per atom above its competing phases of other formulas, which is within the functional's error, so it is taken as level with them, which narrows the chemical potentials' range or fixes them.", "The following capture's numbers are only for information, and aren't settled, since the energy of one of its two charges isn't. At a charge of 0 the defect can capture a hole from the valence-band top, which frees 6.56 eV. The atoms then move, by 2.1 amu^½ Å in mass-weighted distance, and give 1.72 eV to phonons, so the emission peaks at 4.84 eV. Of that relaxation, 0.66 eV is the correction for the cell's size, mostly for the ions' polarisation beyond it. The motion and its forces are only those within the cell. By the forces that set off that motion, the phonons' mean energy is 46 meV, and so the Huang–Rhys factor is 38. That makes the band 0.66 eV wide at half its height in the cold, and 0.78 eV at 300 K. The two states' parabolas cross 3.4 eV up, which is the classical barrier to capture without light. Any error in HSE06's gap passes into these energies.", "At a charge of 0 the electron settles on La, whose empty 4f levels r²SCAN puts too low, so that charge's energy and levels aren't settled.", "These numbers aren't settled, and are only for information. With the Fermi level at the valence-band top, the formation energy came out at −0.69 eV at a charge of 0. A localised carrier's energy is from an orbital of the distorted cell without it, and moves with its band edge from r²SCAN to HSE06. Counted from the valence-band top, the runs put the level (+1/0) at 6.56 eV.", "With the Fermi level at the valence-band top, the formation energy is 9.88 eV at a charge of −1. By these runs that charge is never stable, and in a larger cell the defect may not keep it.", "F₂ is taken as no richer than at 1000 K and 1 bar, and all else is at 0 K. With the Fermi level less than 7.25 eV above the valence-band top its energy is below zero, so it would form until it had pushed the Fermi level back.", "Only the nearest neighbours are listed, so longer bonds may be left out. HSE06 often makes so wide a gap too narrow, by a few tenths of an eV or, in the widest, by over 2 eV, so levels may lie further from one edge or both than is given, and one just inside the true gap may be missed. The edges' error also passes into the formation energies of charged states, and of those with a shallow or localised carrier.", "Another form of this crystal is 1 meV per atom lower, so this one may be unstable to a distortion that this supercell can't hold."], "on_the_method": {"known_error": "Twenty donors' levels were 0.15 eV from measured ones on average, but the seven deeper than 0.1 eV were 0.4 off and the worst 1.4; formation energies were 0.5 eV off for Schottky and Frenkel pairs, nearly all in halides, and a like calculation of neutral oxygen vacancies was 0.8 eV off."}}, "run_times": {"this_property": ["Our DFT code, r²SCAN single point (6 atoms, 108 k-points): 5 s on 4 vCPUs (Intel Xeon).", "Our DFT code, HSE06 single point with band energies (6 atoms, 64 k-points, bands at 1 k-point): 9 s on 16 vCPUs (AMD EPYC).", "Our DFT code, r²SCAN single point with band energies (6 atoms, 256 k-points, bands at 4 k-points): 8 s on 4 vCPUs (Intel Xeon).", "Our DFT code, r²SCAN DFPT Γ-point phonons, permittivity and Born charges with their ground state (6 atoms, 108 k-points, further k-points of its own for the field's response): 30 s on 4 vCPUs (Intel Xeon).", "pydefect, finite-size charge corrections, 18 runs: 2 to 3 s each on 4 vCPUs (AMD EPYC), summing to 47 s.", "Its runs, timed or not, include those on the perfect crystal, and any on an element, but not those behind its hull of competing phases."]}}